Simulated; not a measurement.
{"formula": "SrRu2O6", "space_group": "P6_3/mcm", "property": "infrared spectrum", "method": {"name": "r²SCAN, from the harmonic vibrations at Γ and the Born charges, with those charges from Berry phases, and with the electronic permittivity in HSE06", "program": "dft", "known_error": "In our tests of r²SCAN on 200 measured infrared and Raman lines of 41 crystals, half of the frequencies were within 1.6% and nine in ten within 7%, soft ones worst, but no intensity was compared with a measurement; none of those tests was on a magnet."}, "notes": ["In our tests HSE06's electronic permittivity was 5% below the measured one in MnO, and 7 to 25% below PBEsol+U's in four oxides.", "Only a few kinds of bond are examined in naming a mode's motion, so it may also stretch others.", "The lines are at their harmonic, transverse frequencies. Stability away from Γ wasn't calculated. Intensities are areas, averaged over directions and for a mole of the formula as it's written. A relative one has the largest as 100, and is null where symmetry forbids the line. Brackets give the direction of the field that is absorbed. Only the main shares of the kinetic energy are given.", "The remaining notes are on the crystal's structure and ground state.", "r²SCAN can choose the wrong magnetic order, or give one to a crystal that really has none."], "caution": "The crystal's structure or ground state is in some doubt; see the notes after the results.", "values": {"infrared_active_lines": 7, "strongest_line_cm-1": 477, "its_intensity_km_per_mol": 9180, "total_intensity_km_per_mol": 12472, "highest_polar_longitudinal_frequency_cm-1": 711, "lines": [{"frequency_cm-1": 58, "symmetry": "E2u", "relative_intensity": null, "raman_active": false, "kinetic_energy": "Ru 68%, O 32%"}, {"frequency_cm-1": 101, "symmetry": "B1u", "relative_intensity": null, "raman_active": false, "kinetic_energy": "Ru 67%, O 33%"}, {"frequency_cm-1": 113, "symmetry": "E2g", "relative_intensity": null, "raman_active": true, "kinetic_energy": "Sr 99%"}, {"frequency_cm-1": 130, "symmetry": "A2u (∥ c)", "relative_intensity": 2, "raman_active": false, "kinetic_energy": "Sr 62%, O 32%"}, {"frequency_cm-1": 133, "symmetry": "E1u (⊥ c)", "relative_intensity": 2, "raman_active": false, "kinetic_energy": "Sr 77%, Ru 16%"}, {"frequency_cm-1": 170, "symmetry": "B1g", "relative_intensity": null, "raman_active": false, "kinetic_energy": "Ru 97%"}, {"frequency_cm-1": 173, "symmetry": "A2g", "relative_intensity": null, "raman_active": false, "kinetic_energy": "Ru 97%"}, {"frequency_cm-1": 178, "symmetry": "B2g", "relative_intensity": null, "raman_active": false, "kinetic_energy": "Sr 99%"}, {"frequency_cm-1": 200, "symmetry": "E1g", "relative_intensity": null, "raman_active": true, "kinetic_energy": "O 93%"}, {"frequency_cm-1": 219, "symmetry": "E2g", "relative_intensity": null, "raman_active": true, "kinetic_energy": "O 90%"}, {"frequency_cm-1": 243, "symmetry": "A2u (∥ c)", "relative_intensity": 0, "raman_active": false, "kinetic_energy": "O 71%, Sr 15%"}, {"frequency_cm-1": 249, "symmetry": "B1u", "relative_intensity": null, "raman_active": false, "kinetic_energy": "O 89%"}, {"frequency_cm-1": 303, "symmetry": "E2u", "relative_intensity": null, "raman_active": false, "kinetic_energy": "O 86%"}, {"frequency_cm-1": 315, "symmetry": "E1u (⊥ c)", "relative_intensity": 20, "raman_active": false, "kinetic_energy": "O 85%, Ru 15%"}, {"frequency_cm-1": 316, "symmetry": "B2g", "relative_intensity": null, "raman_active": false, "kinetic_energy": "O 100%"}, {"frequency_cm-1": 329, "symmetry": "E1g", "relative_intensity": null, "raman_active": true, "kinetic_energy": "Ru 79%, O 21%"}, {"frequency_cm-1": 330, "symmetry": "A1g", "relative_intensity": null, "raman_active": true, "kinetic_energy": "O 100%"}, {"frequency_cm-1": 331, "symmetry": "E2g", "relative_intensity": null, "raman_active": true, "kinetic_energy": "Ru 76%, O 23%"}, {"frequency_cm-1": 468, "symmetry": "E2u", "relative_intensity": null, "raman_active": false, "kinetic_energy": "O 83%, Ru 17%", "motion": "stretches Ru–O"}, {"frequency_cm-1": 475, "symmetry": "B1g", "relative_intensity": null, "raman_active": false, "kinetic_energy": "O 97%", "motion": "stretches Ru–O"}, {"frequency_cm-1": 477, "symmetry": "E1u (⊥ c)", "relative_intensity": 100, "raman_active": false, "kinetic_energy": "O 86%", "motion": "stretches Ru–O"}, {"frequency_cm-1": 481, "symmetry": "A2g", "relative_intensity": null, "raman_active": false, "kinetic_energy": "O 97%", "motion": "stretches Ru–O"}, {"frequency_cm-1": 511, "symmetry": "E2u", "relative_intensity": null, "raman_active": false, "kinetic_energy": "O 99%", "motion": "stretches Ru–O"}, {"frequency_cm-1": 521, "symmetry": "E1u (⊥ c)", "relative_intensity": 1, "raman_active": false, "kinetic_energy": "O 97%", "motion": "stretches Ru–O"}, {"frequency_cm-1": 540, "symmetry": "E1g", "relative_intensity": null, "raman_active": true, "kinetic_energy": "O 100%", "motion": "stretches Ru–O"}, {"frequency_cm-1": 543, "symmetry": "A2u (∥ c)", "relative_intensity": 11, "raman_active": false, "kinetic_energy": "O 72%, Ru 28%", "motion": "stretches Ru–O"}, {"frequency_cm-1": 544, "symmetry": "E2g", "relative_intensity": null, "raman_active": true, "kinetic_energy": "O 100%", "motion": "stretches Ru–O"}, {"frequency_cm-1": 566, "symmetry": "E1g", "relative_intensity": null, "raman_active": true, "kinetic_energy": "O 87%", "motion": "stretches Ru–O"}, {"frequency_cm-1": 580, "symmetry": "E2g", "relative_intensity": null, "raman_active": true, "kinetic_energy": "O 87%", "motion": "stretches Ru–O"}, {"frequency_cm-1": 643, "symmetry": "B2g", "relative_intensity": null, "raman_active": false, "kinetic_energy": "O 99%", "motion": "stretches Ru–O"}, {"frequency_cm-1": 646, "symmetry": "B1u", "relative_intensity": null, "raman_active": false, "kinetic_energy": "O 78%, Ru 22%", "motion": "stretches Ru–O"}, {"frequency_cm-1": 648, "symmetry": "A1g", "relative_intensity": null, "raman_active": true, "kinetic_energy": "O 100%", "motion": "stretches Ru–O"}, {"frequency_cm-1": 650, "symmetry": "A1u", "relative_intensity": null, "raman_active": false, "kinetic_energy": "O 100%", "motion": "stretches Ru–O"}, {"frequency_cm-1": 651, "symmetry": "B2u", "relative_intensity": null, "raman_active": false, "kinetic_energy": "O 100%", "motion": "stretches Ru–O"}]}, "structure": {"cell": {"a": 5.203, "c": 10.598}, "sites": [["Sr", "2a", 0, 0, 0.25], ["Ru", "4d", "1/3", "2/3", 0], ["O", "12k", 0.3779, 0, 0.0994]], "relaxed_in": "r²SCAN", "starting_structure": "a calculated one from the Open Quantum Materials Database"}, "ground_state": {"method": "r²SCAN", "program": "dft", "energy_above_hull_meV_per_atom": 0, "magnetic_order": "antiferromagnetic"}, "notes_on_the_results": {"notes": ["By symmetry, the optical modes are 2A1g + 4E1g + 5E2g, seen in Raman spectra alone; 3A2u + 4E1u, seen in infrared spectra alone; and A1u + 2A2g + 2B1g + 3B1u + 3B2g + B2u + 4E2u, seen in neither.", "The Born charges, as means over directions and each element's atoms, are 2.78 for Sr, 6.15 for Ru and −2.51 for O. A line's dipole needn't follow from the mean Born charges, since their principal values run from 2.36 to 3.62 for Sr, from 2.63 to 7.92 for Ru and from −4.67 to −0.97 for O.", "The remaining notes are on the crystal's structure and ground state.", "Without a U, the gap in r²SCAN of a compound with moments on an open d shell can be several times too narrow.", "The ground state leaves out spin–orbit coupling, which is strong on Ru, and can change or remove the moments, and with them the order and any gap."]}, "run_times": {"this_property": ["r²SCAN finite-difference Γ-point phonons with their ground state (18 atoms, 108 k-points, spin-polarised): 2.9 min on 16 vCPUs (AMD EPYC).", "r²SCAN single point with Berry-phase polarisation (18 atoms, 196 k-points, spin-polarised): 39 s on 4 vCPUs (AMD EPYC).", "r²SCAN single point with Berry-phase polarisation, 7 runs (18 atoms, 196 k-points, spin-polarised): 14 to 43 s each on 16 vCPUs (AMD EPYC), summing to 3.6 min.", "HSE06 single point (18 atoms, 50 k-points, spin-polarised): 45 s on 16 vCPUs (AMD EPYC).", "HSE06 DFPT permittivity and Born charges with their ground state (18 atoms, 50 k-points, further k-points of its own for the field's response, spin-polarised): 4.2 min on 32 vCPUs (AMD EPYC).", "Together these used 4.2 vCPU-hours."]}}